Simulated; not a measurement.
{"material": "CoGa₃ on Cd₂SeTe(001)", "family": "metallic compounds on III–V and II–VI semiconductors", "design": {"semiconductor": "Cd2SeTe", "face": "(001)", "contact": "CoGa3"}, "name": "CoGa₃ on Cd₂SeTe(001)", "semiconductor": "Cd2SeTe", "semiconductor_face": "(001)", "contact": "CoGa3", "contact_structure": "relaxed from COD 1536084", "contact_space_group": "P4_2/mnm", "spin": "none, so any magnetic order is left out", "terminating_element": null, "segregated_element": null, "method": "Periodic cells of alternating semiconductor and contact, each with two interfaces and its own orientation of the contact, which takes the strain. The learned potential PET-MAD chose each cell's endings and arrangement. Our DFT code then relaxed all but the semiconductor's middle in r²SCAN (with that build's own PAW datasets, at 510 eV). That build's own runs of the bulk crystals set its energies and levels against tables of the crystals' lattices, energies of formation and HSE06 band edges. Those tables and the comparison with measurements were made beforehand, with older builds of our DFT code. A barrier joins r²SCAN's Fermi level to the bulk's HSE06 band edges through the electrostatic potential in that middle, with spin–orbit coupling in the valence edge. It and the interface energy are means of the cell's two interfaces. The interface energy is against the bulk semiconductor and the strained contact, whose strain energy is the learned potential's, at the chemical potentials given, which are in the middle of any range that is left free, and against the pure element for any added atoms. That with no reservoir has each cell at the potentials that favour it least, of those that the two crystals allow with the difference between the two mixed elements held as given. A relaxation has settled once its forces are under 0.12 eV/Å and the next step promises under 0.03 eV, or once they are under 0.35 eV/Å and two steps have gained under 0.03 eV.", "check_against_measurements": {"summary": "This method failed its comparison with measurements on such contacts. Against 47 published barriers of cleanly laid contacts on III–V crystals, nearly all pure metals and two on an antimony-covered face, it was 0.30 eV off (root mean square), and 0.19 eV too low on average. The difference between two contacts on one crystal was 0.22 eV off, which is worse than the 0.17 eV of predicting none, though the difference between two semiconductors under one metal did beat that. These compounds, the ordered alloys and interface energies are unchecked. So these values are this method's, and aren't known to be a real contact's.", "properties": {}}, "notes": ["every interface is clean and at 0 K; the search lets the outer 3 to 4 Å of each crystal mix, which for a reactive metal can take up most or all of the contact, as that may be only 11 Å thick", "the search is short and can miss the lowest arrangement, and the barriers have no image lowering or band bending", "the k-mesh is shifted to leave out the zone's centre, so states at a band's very edge aren't sampled; a negative barrier means that the Fermi level lies in the band, and its size is rough", "VASP supplied the band edges' small steps from the k-mesh to the true extrema, and the spin–orbit shift", "the two mixed elements' chemical potentials differ as the energies of formation of CdSe and CdTe do, or as nearly as the contact allows", "Cd₂SeTe is an ordered crystal, which stands for the alloy with equal parts", "a parent compound's calculated gap is 0.2 to 0.4 eV too narrow, so this crystal's is probably narrower than the real alloy's", "the comparison with measurements above has no II–VI crystal; in a separate one, electron barriers on ZnS, ZnTe and CdTe were nearly 0.4 eV too low"], "caution": "Some of these results are doubtful; see the notes after them.", "electron_barrier_eV": -0.13, "hole_barrier_eV": 1.23, "hse06_band_gap_eV": 1.1, "interface_energy_J_per_m2": 0.78, "interface_energy_with_no_reservoir_J_per_m2": 0.97, "values_are": "means over the cells", "cells_without_a_result": 0, "barrier_standard_error_eV": 0.1, "barrier_standard_error_is": "from the 0.14 eV by which such a contact's cells usually scatter", "chemical_potentials_against_the_elements_eV": {"Cd": -0.55, "Se": -0.95, "Te": -0.55, "Co": -0.39, "Ga": -0.13}, "cells": [{"contact_face": "(001)", "contact_strains_percent": [3.0, 3.0], "area_angstrom2": 40.5, "formula": "Cd16Co10Ga29Se8Te10", "electron_barrier_eV": -0.18, "hole_barrier_eV": 1.27, "interface_energy_J_per_m2": 0.67, "k_mesh": [4, 4, 1], "largest_force_eV_per_angstrom": 0.064, "relaxation_settled": true, "thickest_mixed_layer_angstrom": 0.0, "contact_atoms": 39, "contact_atoms_over_3.6_angstrom_from_the_semiconductors": 32, "structure_from_the_learned_potential": {"lattice_angstrom": [[4.5, 4.501, 0.0], [-4.5, 4.501, 0.0], [-1.347, -2.256, 43.038]], "species": ["Ga", "Ga", "Co", "Co", "Ga", "Ga", "Ga", "Ga", "Co", "Co", "Ga", "Ga", "Te", "Te", "Cd", "Cd", "Se", "Se", "Cd", "Cd", "Te", "Te", "Cd", "Cd", "Se", "Se", "Cd", "Cd", "Te", "Te", "Cd", "Cd", "Se", "Se", "Cd", "Cd", "Te", "Te", "Cd", "Cd", "Se", "Se", "Cd", "Cd", "Te", "Te", "Ga", "Ga", "Ga", "Ga", "Ga", "Co", "Co", "Ga", "Ga", "Ga", "Ga", "Ga", "Ga", "Co", "Co", "Ga", "Ga", "Ga", "Ga", "Ga", "Ga", "Co", "Co", "Ga", "Ga", "Ga", "Ga"], "cartesian_positions_angstrom": [[2.814, 4.495, -15.874], [-1.683, 4.494, -15.872], [0.568, 8.157, -15.85], [0.568, 5.342, -15.851], [-0.865, 6.75, -14.415], [1.945, 6.746, -14.383], [0.606, 0.825, -14.168], [0.606, 3.68, -14.16], [-0.765, 2.251, -12.917], [2.057, 2.249, -12.679], [2.735, 4.622, -12.612], [-1.765, 4.377, -12.61], [-0.219, 6.751, -11.242], [0.368, 2.253, -10.746], [-0.029, 8.863, -9.289], [-0.029, 4.642, -9.285], [2.235, 4.524, -7.82], [-2.266, 4.477, -7.821], [-2.25, 6.751, -6.324], [2.25, 6.751, -6.324], [-0.0, 6.751, -4.631], [0.0, 2.25, -4.631], [0.0, 0.0, -2.94], [0.0, 4.501, -2.94], [2.25, 4.501, -1.47], [-2.25, 4.501, -1.47], [-2.25, 6.751, 0.0], [2.25, 6.751, 0.0], [-0.0, 6.751, 1.693], [0.0, 2.25, 1.693], [0.0, 0.0, 3.384], [0.0, 4.501, 3.384], [2.25, 4.501, 4.854], [-2.25, 4.501, 4.854], [-2.25, 6.751, 6.324], [2.25, 6.751, 6.324], [0.0, 6.75, 8.026], [-0.0, 2.243, 8.026], [0.051, 4.497, 9.696], [4.454, 4.496, 9.709], [-2.245, 4.495, 11.128], [2.249, 4.494, 11.262], [-2.227, 2.32, 12.646], [-2.231, 6.67, 12.65], [0.012, 6.77, 14.375], [0.009, 2.213, 14.382], [3.844, 4.496, 16.007], [0.421, 4.505, 16.133], [-1.986, 4.494, 16.753], [1.411, 2.265, 17.695], [1.407, 6.724, 17.705], [2.199, 4.494, 17.758], [-3.882, 4.495, 17.996], [-0.845, 1.419, 19.231], [-0.844, 7.57, 19.235], [0.577, 4.488, 19.468], [-2.214, 4.493, 19.608], [1.463, 6.727, 20.945], [1.46, 2.25, 20.947], [-0.783, 5.911, 20.971], [-0.784, 3.076, 20.971], [0.578, 4.491, 22.464], [-2.134, 4.494, 22.487], [-0.776, 7.638, 22.571], [-0.779, 1.351, 22.575], [1.464, 2.246, 24.062], [1.46, 6.743, 24.064], [-3.877, 4.494, 24.084], [2.316, 4.495, 24.068], [-0.79, 1.36, 25.564], [-0.786, 7.63, 25.569], [-2.121, 4.493, 25.657], [0.582, 4.491, 25.675]]}, "structure_relaxed_in_r2scan": {"lattice_angstrom": [[4.5, 4.501, 0.0], [-4.5, 4.501, 0.0], [-1.368, -2.256, 43.042]], "species": ["Ga", "Ga", "Co", "Co", "Ga", "Ga", "Ga", "Ga", "Co", "Co", "Ga", "Ga", "Te", "Te", "Cd", "Cd", "Se", "Se", "Cd", "Cd", "Te", "Te", "Cd", "Cd", "Se", "Se", "Cd", "Cd", "Te", "Te", "Cd", "Cd", "Se", "Se", "Cd", "Cd", "Te", "Te", "Cd", "Cd", "Se", "Se", "Cd", "Cd", "Te", "Te", "Ga", "Ga", "Ga", "Ga", "Ga", "Co", "Co", "Ga", "Ga", "Ga", "Ga", "Ga", "Ga", "Co", "Co", "Ga", "Ga", "Ga", "Ga", "Ga", "Ga", "Co", "Co", "Ga", "Ga", "Ga", "Ga"], "cartesian_positions_angstrom": [[2.827, 4.511, -15.867], [-1.671, 4.483, -15.865], [0.573, 8.169, -15.829], [0.573, 5.331, -15.829], [-0.879, 6.75, -14.434], [1.909, 6.749, -14.351], [0.611, 0.822, -14.132], [0.612, 3.68, -14.128], [-0.782, 2.25, -12.901], [2.054, 2.249, -12.649], [2.744, 4.614, -12.629], [-1.758, 4.386, -12.63], [-0.182, 6.751, -11.279], [0.347, 2.251, -10.732], [-0.041, 8.856, -9.277], [-0.04, 4.648, -9.276], [2.227, 4.523, -7.795], [-2.273, 4.478, -7.796], [-2.25, 6.751, -6.324], [2.25, 6.751, -6.324], [0.0, 6.751, -4.631], [0.0, 2.25, -4.631], [0.0, 0.0, -2.94], [0.0, 4.501, -2.94], [2.25, 4.501, -1.47], [-2.25, 4.501, -1.47], [-2.25, 6.751, 0.0], [2.25, 6.751, 0.0], [0.0, 6.751, 1.693], [0.0, 2.25, 1.693], [0.0, 0.0, 3.384], [0.0, 4.501, 3.384], [2.25, 4.501, 4.854], [-2.25, 4.501, 4.854], [-2.25, 6.751, 6.324], [2.25, 6.751, 6.324], [-0.002, 6.75, 8.018], [-0.002, 2.244, 8.018], [0.039, 4.497, 9.71], [4.436, 4.497, 9.72], [-2.261, 4.496, 11.104], [2.233, 4.495, 11.249], [-2.27, 2.329, 12.649], [-2.273, 6.662, 12.65], [-0.029, 6.782, 14.368], [-0.03, 2.206, 14.371], [3.886, 4.494, 15.985], [0.477, 4.5, 16.12], [-1.89, 4.498, 16.806], [1.417, 2.271, 17.698], [1.415, 6.722, 17.7], [2.233, 4.496, 17.738], [-3.842, 4.496, 17.968], [-0.821, 1.437, 19.184], [-0.821, 7.557, 19.187], [0.566, 4.494, 19.433], [-2.186, 4.493, 19.604], [1.467, 6.736, 20.942], [1.466, 2.248, 20.94], [-0.776, 5.921, 20.97], [-0.777, 3.068, 20.972], [0.545, 4.494, 22.491], [-2.112, 4.495, 22.511], [-0.786, 7.651, 22.557], [-0.786, 1.34, 22.559], [1.458, 2.247, 24.048], [1.456, 6.742, 24.049], [-3.883, 4.495, 24.086], [2.307, 4.495, 24.069], [-0.79, 1.344, 25.594], [-0.79, 7.646, 25.595], [-2.096, 4.494, 25.638], [0.555, 4.494, 25.666]]}}, {"contact_face": "(100)", "contact_strains_percent": [3.0, -0.6], "area_angstrom2": 40.5, "formula": "Cd15Co9Ga26Se8Te8", "electron_barrier_eV": -0.08, "hole_barrier_eV": 1.18, "interface_energy_J_per_m2": 0.89, "rough_electron_barriers_at_the_semiconductors_upper_and_lower_faces_from_the_field_in_its_middle_eV": [-0.27, 0.1], "k_mesh": [4, 4, 1], "largest_force_eV_per_angstrom": 0.071, "relaxation_settled": true, "thickest_mixed_layer_angstrom": 0.0, "contact_atoms": 35, "contact_atoms_over_3.6_angstrom_from_the_semiconductors": 23, "structure_from_the_learned_potential": {"lattice_angstrom": [[4.5, 4.501, 0.0], [-4.5, 4.501, 0.0], [1.019, 0.457, 38.4]], "species": ["Ga", "Ga", "Co", "Ga", "Ga", "Co", "Ga", "Ga", "Ga", "Co", "Ga", "Cd", "Te", "Te", "Cd", "Cd", "Se", "Se", "Cd", "Cd", "Te", "Te", "Cd", "Cd", "Se", "Se", "Cd", "Cd", "Te", "Te", "Cd", "Cd", "Se", "Se", "Cd", "Cd", "Te", "Te", "Cd", "Cd", "Se", "Se", "Co", "Ga", "Ga", "Ga", "Ga", "Ga", "Co", "Ga", "Ga", "Co", "Ga", "Ga", "Ga", "Ga", "Ga", "Co", "Co", "Ga", "Ga", "Ga", "Ga", "Ga", "Ga", "Co"], "cartesian_positions_angstrom": [[-2.48, 5.552, -16.588], [-0.107, 3.271, -16.558], [2.338, 3.508, -16.613], [1.635, 7.205, -15.744], [3.805, 5.079, -15.652], [0.907, 2.116, -14.703], [-1.089, 6.908, -14.659], [1.157, 4.517, -14.364], [-3.282, 4.539, -13.7], [1.042, 6.772, -13.628], [-1.135, 2.31, -13.405], [1.898, 2.428, -12.179], [0.018, 6.696, -11.212], [-0.45, 2.246, -10.693], [0.079, 8.837, -9.327], [0.055, 4.612, -9.245], [2.296, 4.478, -7.817], [-2.235, 4.519, -7.804], [-2.25, 6.751, -6.324], [2.25, 6.751, -6.324], [-0.0, 6.751, -4.631], [0.0, 2.25, -4.631], [0.0, 0.0, -2.94], [0.0, 4.501, -2.94], [2.25, 4.501, -1.47], [-2.25, 4.501, -1.47], [-2.25, 6.751, 0.0], [2.25, 6.751, 0.0], [-0.0, 6.751, 1.693], [0.0, 2.25, 1.693], [0.0, 0.0, 3.384], [0.0, 4.501, 3.384], [2.25, 4.501, 4.854], [-2.25, 4.501, 4.854], [-2.25, 6.751, 6.324], [2.25, 6.751, 6.324], [-0.02, 6.738, 8.057], [0.02, 2.307, 8.024], [4.393, 4.555, 9.656], [0.113, 4.516, 9.779], [-2.305, 4.062, 10.911], [2.32, 4.909, 11.403], [-2.356, 2.401, 12.69], [-2.426, 5.447, 12.888], [0.041, 2.53, 13.008], [2.926, 3.32, 13.318], [0.191, 5.693, 13.395], [-3.57, 3.673, 14.447], [-1.133, 4.001, 14.501], [2.769, 5.948, 14.683], [0.967, 3.645, 15.542], [3.397, 3.946, 15.657], [-1.362, 5.982, 15.76], [0.418, 1.042, 16.565], [-1.824, 3.312, 16.635], [-0.054, 7.44, 17.576], [2.253, 5.034, 17.534], [1.952, 2.578, 17.542], [-2.539, 2.563, 18.731], [-0.064, 2.888, 18.734], [-2.226, 5.054, 18.738], [0.415, 5.536, 19.687], [2.641, 3.256, 19.681], [-1.436, 1.475, 20.582], [-3.62, 3.683, 20.595], [-1.119, 3.992, 20.61]]}, "structure_relaxed_in_r2scan": {"lattice_angstrom": [[4.5, 4.501, 0.0], [-4.5, 4.501, 0.0], [1.001, 0.44, 38.409]], "species": ["Ga", "Ga", "Co", "Ga", "Ga", "Co", "Ga", "Ga", "Ga", "Co", "Ga", "Cd", "Te", "Te", "Cd", "Cd", "Se", "Se", "Cd", "Cd", "Te", "Te", "Cd", "Cd", "Se", "Se", "Cd", "Cd", "Te", "Te", "Cd", "Cd", "Se", "Se", "Cd", "Cd", "Te", "Te", "Cd", "Cd", "Se", "Se", "Co", "Ga", "Ga", "Ga", "Ga", "Ga", "Co", "Ga", "Ga", "Co", "Ga", "Ga", "Ga", "Ga", "Ga", "Co", "Co", "Ga", "Ga", "Ga", "Ga", "Ga", "Ga", "Co"], "cartesian_positions_angstrom": [[-2.482, 5.566, -16.571], [-0.094, 3.29, -16.521], [2.341, 3.517, -16.592], [1.626, 7.146, -15.754], [3.794, 5.099, -15.646], [0.916, 2.104, -14.673], [-1.066, 6.9, -14.67], [1.159, 4.516, -14.356], [-3.265, 4.517, -13.725], [1.056, 6.761, -13.61], [-1.124, 2.32, -13.401], [1.897, 2.417, -12.203], [0.005, 6.709, -11.208], [-0.43, 2.253, -10.677], [0.067, 8.839, -9.313], [0.049, 4.626, -9.246], [2.291, 4.48, -7.793], [-2.239, 4.519, -7.784], [-2.25, 6.751, -6.324], [2.25, 6.751, -6.324], [0.0, 6.751, -4.631], [0.0, 2.25, -4.631], [0.0, 0.0, -2.94], [0.0, 4.501, -2.94], [2.25, 4.501, -1.47], [-2.25, 4.501, -1.47], [-2.25, 6.751, 0.0], [2.25, 6.751, 0.0], [0.0, 6.751, 1.693], [0.0, 2.25, 1.693], [0.0, 0.0, 3.384], [0.0, 4.501, 3.384], [2.25, 4.501, 4.854], [-2.25, 4.501, 4.854], [-2.25, 6.751, 6.324], [2.25, 6.751, 6.324], [-0.018, 6.738, 8.032], [0.021, 2.318, 8.004], [4.421, 4.56, 9.638], [0.118, 4.526, 9.786], [-2.289, 4.075, 10.887], [2.36, 4.865, 11.389], [-2.382, 2.372, 12.669], [-2.446, 5.445, 12.884], [-0.01, 2.454, 13.032], [2.942, 3.316, 13.333], [0.185, 5.674, 13.376], [-3.582, 3.709, 14.389], [-1.126, 3.999, 14.501], [2.696, 5.976, 14.718], [0.96, 3.646, 15.545], [3.408, 3.964, 15.64], [-1.338, 5.986, 15.766], [0.413, 1.048, 16.58], [-1.814, 3.348, 16.658], [-0.065, 7.473, 17.593], [2.244, 5.05, 17.524], [1.953, 2.58, 17.536], [-2.555, 2.564, 18.74], [-0.063, 2.865, 18.759], [-2.25, 5.065, 18.773], [0.415, 5.543, 19.713], [2.631, 3.246, 19.692], [-1.408, 1.45, 20.555], [-3.627, 3.706, 20.611], [-1.104, 3.996, 20.658]]}}], "notes_on_the_results": {"notes": ["in cell 1 the two interfaces together are rich in the semiconductor's anions, as the search could choose among a face's endings and add atoms; a real contact with fewer to draw on could have another barrier", "at electron barriers under 0.14 eV the Fermi level is inside r²SCAN's own conduction band, whose electrons may hold the barrier up", "the search could add or remove atoms at the chemical potentials given, as if from a reservoir, and the interface energy includes what that gained; had the two crystals been their only source, with pure elements left over or the alloy's proportions shifted, the same cells would give 0.97 J/m², or less if those elements reacted in turn", "along (001) this ordered alloy is a stack of pure planes, and the search tried only three of each face's four endings, so which parent compound's layer meets the contact, and a surplus of up to a plane, may come from that limit or from only a slight preference"]}, "run_times": ["structure search with the learned potential PET-MAD, 2 runs (66 to 73 atoms): 459 to 465 s each on 16 vCPUs (AMD EPYC).", "r²SCAN relaxation of a contact's cell in our DFT code, 2 runs (66 to 73 atoms): 56 to 162 s each on 16 vCPUs (AMD EPYC, Intel Xeon).", "r²SCAN single point of a contact's cell in our DFT code, 2 runs (66 to 73 atoms): 163 to 227 s each on 16 vCPUs (Intel Xeon).", "r²SCAN single point of the bulk semiconductor in our DFT code (4 atoms): 5 s on 16 vCPUs (AMD EPYC).", "r²SCAN single points of the bulk references in our DFT code, 2 runs (4 to 16 atoms): 18 to 24 s each on 8 vCPUs (Intel Xeon).", "r²SCAN single points of the bulk references in our DFT code, 5 runs (2 to 4 atoms): 5 to 8 s each on 16 vCPUs (AMD EPYC, Intel Xeon)."]}